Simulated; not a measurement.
{"material": "amorphous Sb₃₁As₁₂Se₅₂Te₅", "family": "infrared chalcogenide glasses", "design": {"base": "Se", "second": "Te", "second_percent": 5, "third": "As", "third_percent": 12, "fourth": "Sb", "fourth_percent": 31}, "nominal_atomic_percent": {"As": 12.0, "Sb": 31.0, "Se": 52.0, "Te": 5.0}, "method": "One cell of this glass, which learned potentials quenched from the melt and DFT then relaxed. One cell's values scatter about the glass's. The melts were cooled under a load, which was chosen to bring six trial glasses near their measured densities. So fast a quench leaves more disorder than a real glass has, and the composition may really crystallise or unmix. VASP then calculated the cells in r²SCAN+rVV10 at one k-point, without spin. A learned potential proposes how the ions follow a strain or a field, and directions in which it slides are pinned. That can leave one cell's modulus a fifth too high. The moduli are Voigt's averages, an upper bound. Neighbours are counted within 0.4 Å of the sum of their covalent radii but not across four-membered rings, and their means are over the atoms. The mean bond length averages each kind of bond's median. The formation energy is from the elements' crystals and molecules, with no correction. The electrons' responses are plain r²SCAN's. The spectrum is of independent electrons on a finer mesh, with the empty bands raised by HSE06's shift. Tauc's line is fitted where α is 100,000 to 400,000 per cm. The index is at 1550 nm, from that spectrum alone. The index leaves out the defects' absorption, below the Tauc gap or under 0.25 eV in r²SCAN. A nearly gapless cell's index can be a fifth from the others'.", "check_against_measurements": {"summary": "Against measurements on chalcogenide films and glasses, this method's mean error, and its root-mean-square error in a change, were: density 3% low and 4% (32 cases, and 1 with no value); Young's modulus 14% low and 20% (32 cases); index 7% high and 11% (18 cases); dielectric constant κ 4% high and 24% (8 cases, and 2 with no value); Tauc gap 22% low and 29% (27 cases). Over amorphous materials of all sorts, they were 1% high and 2% for 50 bond lengths, and 1% high and 13% for 53 coordination numbers. Between like materials the Tauc gap did no better than predicting no change. There were too few cases to judge dielectric constant κ. No formation energy or thermal conductivity was compared.", "properties": {"density": {"bar": "met", "least_change_taken_as_resolved": "10%"}, "Young's modulus": {"bar": "missed, with an error in a change of 20%, against a bar of 13% and 44% for predicting no change", "least_change_taken_as_resolved": "22%"}, "refractive index": {"bar": "missed, with an error in a change of 11%, against a bar of 3.5% and 22% for predicting no change", "least_change_taken_as_resolved": "13%"}, "mean bond length": {"bar": "missed, with an error in a change of 2.7% among films, against a bar of 2% and 22% for predicting no change", "least_change_taken_as_resolved": "4%"}, "mean coordination number": {"bar": "missed, with an error in a change of 13% (15% among films), against a bar of 10% and 69% for predicting no change", "least_change_taken_as_resolved": "17%"}}, "failed": {"Tauc gap, between like materials": "an error in a change of 29%, against a bar of 9% and 24% for predicting no change"}}, "atoms_in_the_cell": {"As": 12, "Sb": 32, "Se": 53, "Te": 5}, "density_g_per_cm3": 5.117, "youngs_modulus_gpa": 17.645, "mean_coordination": 2.49, "mean_bond_length_angstrom": 2.619, "formation_energy_ev_per_atom": -0.126, "bulk_modulus_gpa": 15.842, "shear_modulus_gpa": 6.713, "failures": [], "structure_from_the_learned_potential": {"cubic_cell_side_angstrom": 14.528, "positions_angstrom": {"As": [[3.281, 4.081, 12.909], [11.921, 3.578, 13.247], [10.672, 12.407, 11.105], [1.455, 13.223, 1.134], [10.698, 4.369, 5.603], [8.171, 2.226, 5.832], [10.334, 3.681, 3.206], [0.507, 0.952, 0.864], [6.134, 9.451, 10.026], [1.223, 9.613, 6.114], [4.66, 0.848, 6.573], [13.083, 3.84, 0.944]], "Sb": [[10.311, 8.811, 14.153], [10.845, 13.152, 6.674], [13.988, 7.514, 2.115], [12.841, 0.471, 12.567], [6.281, 6.026, 11.523], [2.381, 9.063, 9.394], [9.071, 9.842, 9.22], [8.331, 4.459, 14.211], [6.564, 10.71, 5.282], [13.417, 13.882, 3.711], [3.176, 12.691, 8.849], [6.938, 14.314, 5.667], [5.323, 3.785, 3.858], [2.884, 5.918, 1.618], [11.845, 6.541, 10.542], [2.064, 1.964, 4.079], [4.367, 7.703, 4.763], [7.335, 11.759, 14.154], [8.149, 0.482, 9.557], [13.34, 3.944, 6.123], [4.228, 11.853, 12.09], [2.594, 1.704, 10.127], [10.252, 11.327, 3.076], [6.772, 0.996, 13.18], [4.025, 14.057, 1.019], [1.13, 5.304, 9.768], [1.384, 8.971, 13.071], [8.023, 7.977, 2.562], [13.128, 11.738, 0.001], [13.28, 8.624, 5.439], [10.376, 7.622, 7.566], [0.37, 0.782, 7.026]], "Se": [[2.003, 3.142, 8.085], [13.703, 12.916, 6.144], [3.576, 6.343, 13.649], [2.003, 7.611, 7.247], [0.106, 5.606, 0.393], [13.903, 2.519, 3.962], [4.725, 9.228, 11.965], [4.871, 10.449, 8.217], [9.919, 5.576, 9.002], [0.373, 7.977, 10.842], [9.293, 8.536, 11.37], [8.031, 13.079, 7.812], [2.57, 2.215, 1.472], [4.255, 4.496, 10.75], [1.529, 11.398, 12.155], [6.249, 2.986, 0.262], [11.19, 5.822, 12.983], [10.634, 8.671, 2.444], [8.283, 4.802, 2.832], [0.791, 14.337, 9.435], [5.276, 6.82, 2.46], [1.0, 4.057, 12.023], [10.259, 10.757, 5.696], [10.046, 2.495, 14.376], [10.444, 11.426, 14.359], [7.461, 14.113, 0.721], [4.611, 11.472, 0.135], [0.876, 0.643, 13.037], [4.19, 0.352, 13.077], [11.344, 11.09, 9.17], [1.967, 8.338, 1.982], [4.754, 0.344, 9.378], [12.593, 1.773, 7.5], [13.463, 9.043, 13.958], [10.651, 0.102, 10.172], [11.547, 5.361, 1.935], [4.171, 10.263, 4.361], [3.342, 13.295, 6.338], [7.789, 8.234, 14.481], [13.02, 12.524, 11.613], [13.194, 4.479, 9.653], [6.151, 7.158, 9.174], [0.001, 6.5, 4.579], [1.691, 13.404, 3.504], [4.954, 1.103, 3.99], [9.22, 2.249, 7.954], [0.835, 10.828, 8.198], [2.889, 4.459, 4.648], [12.122, 14.396, 0.429], [7.13, 12.426, 11.684], [7.434, 10.687, 2.794], [10.567, 6.704, 5.149], [12.899, 8.014, 7.923]], "Te": [[6.238, 3.89, 6.514], [10.367, 14.373, 4.147], [7.005, 7.965, 5.837], [8.119, 3.938, 11.319], [13.242, 11.127, 2.88]]}}, "structure_relaxed_by_dft": {"cubic_cell_side_angstrom": 14.614, "positions_angstrom": {"As": [[3.349, 4.005, 12.898], [12.02, 3.667, 13.161], [10.717, 12.439, 11.209], [1.561, 13.304, 1.205], [10.826, 4.427, 5.567], [8.022, 2.271, 6.053], [10.4, 3.897, 3.122], [0.608, 0.933, 0.919], [6.187, 9.534, 10.059], [1.388, 9.639, 6.269], [4.379, 0.824, 6.931], [13.206, 3.861, 0.803]], "Sb": [[10.436, 8.813, 14.459], [10.524, 13.299, 6.822], [14.057, 7.549, 2.047], [12.806, 0.475, 12.898], [6.307, 6.014, 11.507], [2.477, 8.863, 9.531], [9.124, 9.849, 9.326], [8.43, 4.482, 14.077], [6.548, 10.902, 5.201], [13.625, 13.751, 3.854], [3.051, 12.563, 8.958], [6.59, 14.613, 5.635], [5.451, 4.139, 4.512], [2.961, 5.92, 1.573], [11.93, 6.554, 10.522], [2.193, 2.147, 4.098], [4.227, 8.055, 4.401], [7.407, 11.839, 14.186], [8.121, 0.383, 9.613], [13.527, 4.002, 6.045], [4.23, 11.84, 12.214], [2.428, 1.633, 10.182], [10.23, 11.58, 3.242], [6.833, 0.981, 13.269], [4.136, 14.126, 1.103], [1.122, 5.282, 9.789], [1.375, 8.853, 13.162], [8.176, 7.943, 2.657], [13.212, 11.762, 0.054], [13.482, 8.837, 5.532], [10.504, 7.707, 7.562], [0.336, 0.6, 6.956]], "Se": [[1.967, 3.094, 8.151], [13.725, 12.881, 6.337], [3.658, 6.248, 13.686], [2.039, 7.529, 7.316], [0.191, 5.632, 0.365], [14.205, 2.761, 3.814], [4.905, 9.272, 12.077], [4.773, 10.472, 8.3], [10.007, 5.634, 8.943], [0.35, 7.882, 10.909], [9.335, 8.54, 11.428], [7.932, 13.081, 7.848], [2.687, 2.219, 1.46], [4.275, 4.507, 10.724], [1.614, 11.239, 12.141], [6.411, 3.021, 0.235], [11.232, 5.9, 12.966], [10.735, 8.711, 2.532], [8.363, 5.066, 2.755], [0.637, 14.404, 9.436], [5.301, 7.054, 2.227], [1.057, 3.967, 12.031], [10.194, 10.855, 5.795], [10.181, 2.556, 14.34], [10.565, 11.44, 14.52], [7.564, 14.188, 0.712], [4.677, 11.513, 0.172], [0.82, 0.584, 13.153], [4.24, 0.34, 13.251], [11.39, 11.176, 9.235], [1.976, 8.355, 1.827], [4.723, 0.405, 9.288], [12.69, 1.791, 7.231], [13.526, 9.078, 13.943], [10.61, 0.093, 10.406], [11.715, 5.447, 1.807], [4.274, 10.613, 3.954], [3.236, 13.207, 6.488], [7.892, 8.276, 0.053], [13.052, 12.711, 11.773], [13.262, 4.453, 9.698], [6.09, 7.236, 9.202], [0.019, 6.708, 4.558], [1.713, 13.543, 3.596], [5.379, 1.581, 3.78], [9.445, 1.893, 7.894], [0.936, 10.739, 8.433], [2.891, 4.619, 4.796], [12.262, 14.377, 0.688], [7.195, 12.565, 11.741], [7.618, 10.945, 2.814], [10.636, 6.779, 5.167], [13.034, 8.066, 7.979]], "Te": [[6.093, 3.655, 7.225], [10.153, 14.413, 4.238], [6.724, 8.107, 5.8], [8.157, 3.937, 11.222], [13.433, 11.097, 2.905]]}}, "run_times": ["melt and quench on a learned NEP in LAMMPS, and an anneal on PET-MAD-S 1.6, 6 runs (98 to 102 atoms): 1,132 to 1,715 s each on 4 vCPUs (AMD EPYC).", "r²SCAN+rVV10 relaxation in VASP, 6 runs (98 to 102 atoms): 338 to 1,328 s each on 16 vCPUs (AMD EPYC).", "r²SCAN response to a field in VASP, 4 runs (98 to 102 atoms): 1,167 to 1,366 s each on 16 vCPUs (AMD EPYC, Intel Xeon).", "r²SCAN+rVV10 force constants in VASP, 4 runs (98 to 102 atoms): 364 to 482 s each on 16 vCPUs (AMD EPYC, Intel Xeon).", "r²SCAN+rVV10 elastic constants in VASP, 6 runs (98 to 102 atoms): 651 to 1,120 s each on 16 vCPUs (AMD EPYC, Intel Xeon).", "HSE06 levels in VASP, 4 runs (98 to 102 atoms): 163 to 256 s each on 16 vCPUs (AMD EPYC, Intel Xeon).", "r²SCAN optical spectrum in VASP, 4 runs (98 to 102 atoms): 369 to 708 s each on 16 vCPUs (AMD EPYC, Intel Xeon)."]}